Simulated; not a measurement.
{"formula": "Rb3Mo2Cl9", "space_group": "P6_3/mmc", "property": "dielectric response", "method": {"name": "r²SCAN+U+rVV10 (U = 2.7 eV on Mo) finite displacements for the vibrations and the Born charges, by forces and Berry phases, and HSE06 perturbation theory for the electronic permittivity, at 0 K, in its magnetic order and averaged over that order's domains", "program": "dft", "known_error": "In our tests of this method on magnetic insulators in which HSE06 gave a value, most of them with a U, the electronic permittivity was typically 5% from the measured one (12 crystals, whose mean errors reached 10%), and the static one typically 7% (15, many measured at room temperature, whose mean errors reached 21%), but no tested crystal had a moment on a 4d or 5d metal."}, "notes": ["The indices and the reflectance, at normal incidence, hold well below the gap and above the vibrations, and the polarisability is by Clausius and Mossotti's relation. A single permittivity is a mean over directions, and the single index and the reflectance follow from the mean electronic permittivity. The principal indices are listed lowest first, and the birefringence is their spread.", "Tensors have x along a and y in the plane of a and b, and a Born tensor is that of the atom at its site's listed position, with a row for each direction of the field. An element's sites are numbered in the structure's order.", "The listed frequencies are harmonic, at Γ and transverse, with each degenerate set given once. Stability away from Γ wasn't calculated.", "The remaining notes are on the crystal's structure and ground state.", "r²SCAN+U+rVV10 can choose the wrong magnetic order, or give one to a crystal that really has none."], "caution": "Some of these results are doubtful; see the notes after them.", "values": {"static_permittivity": 6.0, "electronic_permittivity": 3.03, "ionic_permittivity": 2.97, "refractive_index": 1.74, "principal_refractive_indices": [1.71, 1.71, 1.802], "birefringence": 0.092, "reflectance_below_the_gap": 0.073, "electronic_polarisability_Å3_per_formula_unit": 36.8, "static_permittivity_tensor": [[5.72, 0, 0], [0, 5.72, 0], [0, 0, 6.57]], "electronic_permittivity_tensor": [[2.92, 0, 0], [0, 2.92, 0], [0, 0, 3.25]], "born_charges_e": [{"site": "Rb1", "mean": 1.22, "tensor": [[1.32, 0, 0], [0, 1.32, 0], [0, 0, 1.03]]}, {"site": "Rb2", "mean": 1.3, "tensor": [[1.26, 0, 0], [0, 1.26, 0], [0, 0, 1.4]]}, {"site": "Mo", "mean": 2.38, "tensor": [[2.17, 0, 0], [0, 2.17, 0], [0, 0, 2.8]]}, {"site": "Cl1", "mean": -0.95, "tensor": [[-0.43, 0, 0], [0, -1.3, 0], [0, 0, -1.11]]}, {"site": "Cl2", "mean": -0.96, "tensor": [[-0.62, 0, 0], [0, -1.23, -0.4], [0, -0.45, -1.01]]}], "infrared_active_frequencies_cm-1": [53, 53, 69, 70, 91, 139, 157, 159, 243, 258, 328, 329], "permittivity_that_each_adds": [0.19, 0.33, 0.62, 1.13, 0.08, 0.02, 0.09, 0.04, 0.11, 0.04, 0.1, 0.22], "other_optical_frequencies_cm-1": [20, 28, 38, 40, 42, 53, 58, 58, 59, 60, 62, 67, 68, 68, 75, 81, 85, 109, 110, 122, 124, 124, 124, 145, 151, 151, 158, 162, 168, 169, 202, 202, 255, 257, 286, 286, 314, 320, 323, 348, 348, 351], "highest_polar_longitudinal_frequency_cm-1": 348}, "structure": {"cell": {"a": 7.033, "c": 17.808}, "sites": [["Rb", "2b", 0, 0, 0.25], ["Rb", "4f", "1/3", "2/3", 0.0692], ["Mo", "4f", "1/3", "2/3", 0.6617], ["Cl", "6h", 0.5024, 1.0048, 0.25], ["Cl", "12k", 0.1689, 0.3378, 0.5875]], "relaxed_in": "r²SCAN+U+rVV10 (U = 2.7 eV on Mo)", "starting_structure": "a measured one from the Crystallography Open Database"}, "ground_state": {"method": "r²SCAN+U+rVV10", "program": "dft", "energy_above_hull_meV_per_atom": 0, "magnetic_order": "antiferromagnetic"}, "notes_on_the_results": {"notes": ["Those differ slightly, which adds to the error of any difference between the runs, and can by itself fail a check.", "Perturbation theory here doesn't take r²SCAN with spin, so the electronic permittivity is HSE06's, on the same structure. The field's k-mesh was a little too coarse. So HSE06's response is corrected by half of the change that PBEsol+U shows from that mesh to a converged one, since HSE06's electronic permittivity changed by about that share in our tests. Uncorrected, the mean electronic permittivity is 3.01.", "Of the 2.97 that the ions add to the mean permittivity, 1.13 comes from the vibration at 70 cm⁻¹ (kinetic energy 73% Rb, 15% Cl and 12% Mo), 0.62 from that at 69 cm⁻¹ (78% Rb and 14% Cl) and 0.33 from that at 53 cm⁻¹ (80% Rb and 14% Cl). The lowest vibration that adds 0.1 or more is at 53 cm⁻¹ (87% Rb), and adds 0.19. The polar vibrations' mean frequency, weighted by what each adds and taken over inverse squares, is 72 cm⁻¹.", "The lowest optical vibration's kinetic energy is 47% Cl, 42% Rb and 11% Mo, and the highest one's 73% Cl and 27% Mo.", "The structure's symmetry forbids piezoelectricity.", "For comparison, the crystal was relaxed again and calculated wholly in PBEsol, with a U of 4.38 eV on Mo, without dispersion forces. Its volume there is 3.2% larger. Its gap on the k-mesh is then 3.41 eV. That gives a mean electronic permittivity of 3.04 and a static one of 7.75, with the lowest vibration at 12 cm⁻¹. That relaxation, and any run in PBEsol with phonons or Berry phases, count in this record's times, but not in its values.", "The remaining notes are on the crystal's structure and ground state.", "A U works against bonds between atoms of Mo or W, and favours moments in their place. In this crystal, atoms of Mo or W have moments, and their polyhedra share edges or faces. Not all such neighbours really bond. But if these do, their moments, their couplings and the gap may be false, and a form with shorter bonds may be more stable.", "The gap in r²SCAN+U+rVV10 may be too narrow, but a U on Mo or W can also open a gap in a crystal that is really a metal."]}, "run_times": {"this_property": ["r²SCAN+U+rVV10 finite-difference Γ-point phonons with their ground state (56 atoms, 8 k-points, spin-polarised): 17 min on 16 vCPUs (AMD EPYC).", "r²SCAN+U+rVV10 single point with Berry-phase polarisation, 29 runs (56 atoms, 16 k-points, spin-polarised): 22 to 98 s each on 16 vCPUs (AMD EPYC), summing to 36 min.", "HSE06 single point (56 atoms, 2 k-points, spin-polarised): 47 s on 16 vCPUs (AMD EPYC).", "HSE06 DFPT permittivity and Born charges with their ground state (56 atoms, 2 k-points, spin-polarised): 90 min on 32 vCPUs (AMD EPYC).", "PBEsol+U single point, 3 runs (56 atoms, spin-polarised): from 18 s (8 k-points) to 40 s (30 k-points) on 16 vCPUs (AMD EPYC), summing to 88 s.", "PBEsol+U single point with band energies, 4 runs (56 atoms, spin-polarised): from 83 s (36 k-points, bands at 29 k-points) to 92 s (30 k-points, bands at 28 k-points) on 16 vCPUs (AMD EPYC), summing to 5.9 min.", "PBEsol+U DFPT permittivity and Born charges with their ground state (56 atoms, 2 k-points, spin-polarised): 5.3 min on 16 vCPUs (AMD EPYC).", "PBEsol+U DFPT permittivity and Born charges with their ground state (56 atoms, 8 k-points, further k-points of its own for the field's response, spin-polarised): 3.4 min on 16 vCPUs (AMD EPYC).", "PBEsol+U relaxation (56 atoms, 8 k-points, spin-polarised, 6 steps): 28 s on 16 vCPUs (AMD EPYC).", "PBEsol+U DFPT Γ-point phonons, permittivity and Born charges with their ground state (56 atoms, 8 k-points, further k-points of its own for the field's response, spin-polarised): 7.4 min on 32 vCPUs (Intel Xeon).", "Together these used 71 vCPU-hours."]}}